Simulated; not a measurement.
{"material": "amorphous Ti₀.₇Ba₀.₃O₁.₄₆N₀.₁₆ on GaN", "family": "amorphous insulators on GaN and silicon carbide", "design": {"channel": "GaN", "host": "Ti", "guest": "Ba", "share": 0.3, "nitrogen": 0.1}, "what": "one cell of amorphous Ti₀.₇Ba₀.₃O₁.₄₆N₀.₁₆", "formula": "Ba11Ti26N6O54", "method": "Quenched from the melt with the learned potential PET-MAD, which also gave the vibrations, and relaxed with its cell in r²SCAN (our DFT code). The gap with vibrations is from one snapshot, so its difference from the gap at rest is noisy. A gap is at Γ. It passes over one filled level for every 20 anions, and up to as many empty ones that are spread over fewer than ten atoms. The optical permittivity is from r²SCAN in VASP.", "check_against_measurements": {"summary": "Barriers for holes were compared with 18 photoemission values from three groups, mostly of simple oxides on GaN. A change of insulator within one group's values was 0.63 eV off, against 1.03 eV for predicting no change, but among the metal oxides alone it was hardly better than predicting no change. Barriers for electrons failed the same check (1.6 eV off, no better than no change), and oxynitrides, the interface's own dipole and the other properties are unchecked.", "properties": {"barrier for holes": {"bar": "missed, with an error in a change of 0.63 eV, where 0.5 was allowed and predicting no change gives 1.03", "least_change_taken_as_resolved": "0.65 eV"}}, "failed": {"barrier for electrons": "an error in a change of 1.63 eV, against a bar of 0.50 and 1.60 for predicting no change"}}, "known_limit": "Against 12 measured cases on GaN and SiC, ten of this method's conduction edges were within about 0.8 eV, as often high as low. MgO's was about 3 eV too low, and that of an oxide of Al and Ti 1.5 eV too high. So a change in the barrier for electrons between insulators was no better than predicting none.", "caveats": ["By our own rule, a cell is partly crystallised if its cations' strongest Bragg peak is over half a perfect crystal's. Glassy ones have 0.15 to 0.4 of it, and some lie between.", "The hybrid's gaps of these glasses can miss those of real films by about 2 eV either way. Silica's is 9.9 eV against a measured 8.9 (Afanas'ev and Stesmans, 2000), and MgO's barriers on GaN are 2.3 eV for holes and 0.1 for electrons, against a measured 1.2 and 2.8 (Supardan and colleagues, 2019)."], "quench_ps": 14.1, "partly_crystallised": false, "gap_ev": {"r2scan": 2.948, "hse06": 3.809, "dielectric_dependent_pbe0": 4.381, "dielectric_dependent_pbe0_with_vibrations": 4.549}, "cations": {"Ba": {"anions_around": 6.818, "median_bond_angstrom": 2.776}, "Ti": {"anions_around": 5.269, "median_bond_angstrom": 1.927}}, "largest_force_left_ev_angstrom": 0.037, "structure_from_learned_potential": {"lattice_angstrom": [[11.314, 0.0, 0.0], [0.0, 11.314, 0.0], [0.0, 0.0, 11.314]], "sites_fractional": [["O", 0.3401, 0.7898, 0.729], ["Ti", 0.9975, 0.1254, 0.1925], ["N", 0.8964, 0.2779, 0.8361], ["O", 0.0309, 0.0807, 0.8429], ["Ti", 0.8277, 0.2818, 0.0334], ["Ti", 0.1771, 0.7985, 0.7925], ["N", 0.8129, 0.9169, 0.4992], ["Ti", 0.3232, 0.5691, 0.1991], ["O", 0.1675, 0.9513, 0.6775], ["O", 0.3984, 0.2535, 0.4217], ["Ba", 0.4294, 0.8311, 0.9899], ["O", 0.8635, 0.2402, 0.3925], ["O", 0.8113, 0.1426, 0.6139], ["O", 0.4751, 0.466, 0.5297], ["O", 0.4079, 0.9063, 0.5094], ["Ba", 0.3284, 0.317, 0.6503], ["Ba", 0.134, 0.8302, 0.1217], ["Ti", 0.9359, 0.9651, 0.9127], ["O", 0.7889, 0.3556, 0.1817], ["Ti", 0.9244, 0.8268, 0.3719], ["O", 0.6417, 0.3429, 0.386], ["O", 0.2238, 0.1795, 0.9373], ["Ti", 0.0581, 0.4207, 0.7255], ["Ba", 0.53, 0.3977, 0.0473], ["N", 0.1157, 0.2497, 0.7371], ["O", 0.814, 0.436, 0.9853], ["O", 0.1766, 0.4905, 0.66], ["O", 0.6596, 0.5269, 0.8637], ["O", 0.1771, 0.3275, 0.4631], ["Ti", 0.0796, 0.2645, 0.9094], ["Ti", 0.2151, 0.0659, 0.8056], ["O", 0.2372, 0.0746, 0.4258], ["Ba", 0.778, 0.4756, 0.5127], ["N", 0.1097, 0.4268, 0.8959], ["N", 0.024, 0.831, 0.8806], ["O", 0.013, 0.0988, 0.5342], ["O", 0.7179, 0.0763, 0.3485], ["O", 0.1202, 0.0599, 0.1205], ["O", 0.6535, 0.6866, 0.52], ["Ti", 0.2908, 0.1153, 0.0877], ["Ti", 0.4159, 0.9198, 0.6611], ["Ba", 0.6355, 0.1566, 0.7447], ["Ba", 0.5864, 0.7082, 0.2963], ["O", 0.9395, 0.0024, 0.3014], ["O", 0.3754, 0.717, 0.1838], ["O", 0.823, 0.1436, 0.1554], ["Ti", 0.7723, 0.78, 0.572], ["O", 0.3771, 0.4714, 0.825], ["Ti", 0.007, 0.3142, 0.436], ["Ti", 0.7813, 0.9736, 0.2027], ["O", 0.3418, 0.9795, 0.1441], ["O", 0.9917, 0.7321, 0.2675], ["O", 0.6833, 0.2205, 0.9702], ["O", 0.9125, 0.5259, 0.744], ["O", 0.8042, 0.7611, 0.7394], ["O", 0.4482, 0.4883, 0.2744], ["O", 0.6259, 0.9724, 0.1492], ["Ti", 0.6761, 0.8828, 0.8253], ["Ba", 0.5158, 0.6205, 0.7023], ["O", 0.6587, 0.5948, 0.1156], ["O", 0.1826, 0.5716, 0.2599], ["O", 0.2997, 0.2215, 0.2066], ["Ba", 0.9721, 0.516, 0.1593], ["O", 0.2288, 0.6855, 0.9099], ["O", 0.7008, 0.3734, 0.702], ["Ti", 0.4878, 0.3868, 0.3982], ["O", 0.9927, 0.2527, 0.0617], ["Ba", 0.1213, 0.6262, 0.4774], ["Ti", 0.7218, 0.6235, 0.9766], ["O", 0.8071, 0.9863, 0.8213], ["O", 0.7794, 0.8319, 0.2752], ["O", 0.8916, 0.7017, 0.4885], ["O", 0.8893, 0.949, 0.069], ["O", 0.5943, 0.9956, 0.9199], ["Ti", 0.7262, 0.2402, 0.28], ["O", 0.4426, 0.1566, 0.0152], ["Ti", 0.9545, 0.192, 0.7041], ["O", 0.59, 0.2063, 0.1922], ["Ti", 0.8437, 0.0746, 0.4702], ["O", 0.9612, 0.3369, 0.599], ["O", 0.6371, 0.7554, 0.9229], ["O", 0.9759, 0.4564, 0.3868], ["O", 0.079, 0.7034, 0.709], ["Ti", 0.1309, 0.9916, 0.5216], ["Ti", 0.2528, 0.5209, 0.905], ["Ti", 0.2391, 0.2204, 0.361], ["Ti", 0.7984, 0.4251, 0.8121], ["O", 0.3133, 0.4958, 0.0542], ["Ba", 0.4779, 0.0401, 0.3387], ["O", 0.2399, 0.9421, 0.8989], ["O", 0.0806, 0.8637, 0.4478], ["O", 0.3619, 0.0772, 0.7241], ["O", 0.8836, 0.6574, 0.959], ["Ti", 0.589, 0.1054, 0.0472], ["O", 0.0746, 0.2224, 0.2976], ["Ti", 0.9392, 0.7022, 0.8101], ["N", 0.5794, 0.8922, 0.6976]]}, "structure_after_r2scan": {"lattice_angstrom": [[11.12, -0.083, -0.221], [-0.083, 11.469, -0.075], [-0.221, -0.075, 11.35]], "sites_fractional": [["O", 0.3438, 0.7997, 0.7523], ["Ti", 0.9951, 0.1267, 0.195], ["N", 0.9053, 0.2821, 0.8222], ["O", 0.028, 0.0828, 0.8359], ["Ti", 0.8196, 0.2811, 0.044], ["Ti", 0.1737, 0.8091, 0.8003], ["N", 0.8244, 0.9126, 0.4937], ["Ti", 0.3281, 0.5646, 0.2063], ["O", 0.1736, 0.9515, 0.6918], ["O", 0.4041, 0.2492, 0.4274], ["Ba", 0.4305, 0.8289, 0.0045], ["O", 0.875, 0.2267, 0.3871], ["O", 0.8183, 0.1376, 0.6071], ["O", 0.4873, 0.465, 0.5266], ["O", 0.3398, 0.9325, 0.5287], ["Ba", 0.3357, 0.3244, 0.653], ["Ba", 0.1306, 0.8342, 0.124], ["Ti", 0.9334, 0.9707, 0.9114], ["O", 0.7822, 0.3501, 0.1857], ["Ti", 0.9313, 0.8257, 0.3676], ["O", 0.6487, 0.3317, 0.3916], ["O", 0.2165, 0.1878, 0.9484], ["Ti", 0.0598, 0.4197, 0.7236], ["Ba", 0.5274, 0.3969, 0.0425], ["N", 0.1256, 0.2541, 0.7409], ["O", 0.8113, 0.4271, 0.9844], ["O", 0.1774, 0.4941, 0.6625], ["O", 0.6596, 0.5274, 0.8535], ["O", 0.1828, 0.3287, 0.4633], ["Ti", 0.0741, 0.2752, 0.9121], ["Ti", 0.2126, 0.0773, 0.8183], ["O", 0.2265, 0.078, 0.4023], ["Ba", 0.779, 0.4772, 0.5199], ["N", 0.1093, 0.4346, 0.8976], ["N", 0.0177, 0.8361, 0.8812], ["O", 0.03, 0.0872, 0.5406], ["O", 0.7213, 0.0683, 0.3454], ["O", 0.1111, 0.059, 0.1173], ["O", 0.653, 0.6913, 0.5175], ["Ti", 0.2845, 0.1059, 0.0898], ["Ti", 0.3948, 0.935, 0.679], ["Ba", 0.6431, 0.1565, 0.7405], ["Ba", 0.6007, 0.6944, 0.2918], ["O", 0.9468, 0.9977, 0.2974], ["O", 0.3796, 0.7127, 0.2031], ["O", 0.8199, 0.1384, 0.1564], ["Ti", 0.7839, 0.777, 0.5646], ["O", 0.3785, 0.4868, 0.8297], ["Ti", 0.0128, 0.3195, 0.4316], ["Ti", 0.7794, 0.9694, 0.1992], ["O", 0.3343, 0.9738, 0.1564], ["O", 0.0001, 0.7272, 0.269], ["O", 0.676, 0.2169, 0.9699], ["O", 0.9127, 0.5243, 0.7387], ["O", 0.8029, 0.7599, 0.7329], ["O", 0.4582, 0.4798, 0.2723], ["O", 0.6191, 0.9654, 0.1456], ["Ti", 0.6632, 0.8886, 0.8159], ["Ba", 0.5126, 0.6323, 0.6987], ["O", 0.6472, 0.5982, 0.0969], ["O", 0.1893, 0.5535, 0.2704], ["O", 0.3068, 0.2151, 0.2051], ["Ba", 0.976, 0.5142, 0.1593], ["O", 0.2252, 0.6954, 0.9207], ["O", 0.7016, 0.369, 0.7012], ["Ti", 0.4939, 0.3804, 0.3987], ["O", 0.9865, 0.2511, 0.0589], ["Ba", 0.1248, 0.6263, 0.4774], ["Ti", 0.7135, 0.6309, 0.9622], ["O", 0.8023, 0.9847, 0.8151], ["O", 0.7849, 0.8275, 0.2658], ["O", 0.896, 0.6987, 0.4798], ["O", 0.8784, 0.9484, 0.0623], ["O", 0.5904, 0.9921, 0.9157], ["Ti", 0.7252, 0.2284, 0.2853], ["O", 0.435, 0.1384, 0.0143], ["Ti", 0.966, 0.1887, 0.6971], ["O", 0.5859, 0.1962, 0.1935], ["Ti", 0.8617, 0.069, 0.4702], ["O", 0.968, 0.3335, 0.5921], ["O", 0.6227, 0.7542, 0.8994], ["O", 0.9714, 0.4583, 0.3861], ["O", 0.0794, 0.708, 0.7136], ["Ti", 0.1601, 0.9823, 0.5234], ["Ti", 0.2524, 0.5335, 0.9069], ["Ti", 0.2413, 0.2227, 0.3552], ["Ti", 0.8033, 0.4226, 0.8123], ["O", 0.3149, 0.5039, 0.0557], ["Ba", 0.4702, 0.0322, 0.3428], ["O", 0.2406, 0.9567, 0.9151], ["O", 0.0912, 0.8609, 0.4519], ["O", 0.3608, 0.0915, 0.7389], ["O", 0.8804, 0.6539, 0.9529], ["Ti", 0.5854, 0.1004, 0.0473], ["O", 0.0767, 0.2374, 0.2866], ["Ti", 0.938, 0.7021, 0.8083], ["N", 0.5637, 0.9093, 0.6858]]}, "run_times": ["r²SCAN and HSE06 on the channel's crystal in our DFT code (4 atoms): 11 s on 16 vCPUs (Intel Xeon).", "melt, quench and vibrations of the glass with PET-MAD, 6 runs (97 atoms): 1,449 to 1,665 s each on 4 vCPUs (AMD EPYC).", "r²SCAN relaxation of the glass in our DFT code, 6 runs (97 atoms): 287 to 1,271 s each on 16 vCPUs (Intel Xeon).", "levels of the glass in our DFT code, once with HSE06 and twice with dielectric-dependent PBE0, 6 runs (97 atoms): 453 to 743 s each on 16 vCPUs (Intel Xeon).", "melt and quench of the insulator on the channel with PET-MAD, 10 runs (281 atoms): 1,056 to 3,447 s each on 16 vCPUs (AMD EPYC).", "r²SCAN relaxation of the stack in our DFT code, 10 runs (371 atoms): 430 to 963 s each on 16 vCPUs (Intel Xeon)."]}